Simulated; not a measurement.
{"formula": "Na2ZnGe2Se6", "space_group": "I4/mcm", "property": "relaxed structure and ground state", "method": {"name": "r²SCAN", "program": "VASP 6.6.1", "in_general": "The crystal is relaxed with density functional theory in VASP, a plane-wave PAW code, using r²SCAN, a meta-GGA functional, with spin. DFT starts from a learned potential's guess (PET-MAD or PET-OMat) where that lies near the starting structure, and from the starting structure too where the guess goes far. A few collinear magnetic orders are tried wherever a moment survives, and the relaxation keeps the starting symmetry unless such an order lowers it. All this is at 0 K, for perfectly ordered crystals, without zero-point energy, spin–orbit coupling, a Hubbard U or long-range dispersion forces. VASP gives the energies, forces and stresses, and our own optimiser moves the atoms and the cell, with the stress corrected for the finite cutoff."}, "structure": {"cell": {"a": 7.853, "c": 18.868}, "sites": [["Na", "8f", 0, 0, 0.1197], ["Zn", "4b", 0, 0.5, 0.25], ["Ge", "8g", 0, 0.5, 0.0852], ["Se", "8h", 0.1615, 0.6615, 0], ["Se", "16l", 0.1663, 0.6663, 0.3384]], "relaxed_in": "r²SCAN", "starting_structure": "a measured one from the Crystallography Open Database", "before_relaxation": {"space_group": "I4/mcm", "cell": {"a": 7.757, "c": 18.734}, "sites": [["Na", "8f", 0, 0, 0.1171], ["Zn", "4b", 0, 0.5, 0.25], ["Ge", "8g", 0, 0.5, 0.0853], ["Se", "8h", 0.1623, 0.6623, 0], ["Se", "16l", 0.1683, 0.6683, 0.3386]]}}, "values": {"volume_Å3_per_atom": 26.45, "density_g_per_cm3": 4.17, "formation_energy_eV_per_atom": -0.737, "cohesive_energy_eV_per_atom": 3.15, "band_gap_eV": 1.72, "least_direct_gap_eV": 1.84, "magnetic_order": "none"}, "measured": ["Measured at an unlisted temperature: a = 7.757 Å and c = 18.734 Å (Zhou et al., Dalton Transactions, 2016; COD 7038847). The relaxed volume is 3.2% larger. In the measured cell, the relaxed fractional coordinates put every atom within 0.05 Å of its measured place."], "notes_on_the_results": {"notes": ["Relaxed Na₂ZnGe₂Se₆: space group I4/mcm, 22 atoms in the primitive cell, 26.45 Å³ per atom, 4.17 g/cm³", "Neighbours: Na has 8 Se (4 at 3.03 and 4 at 3.71 Å). Zn has 4 Se at 2.49 Å [ZnSe₄ tetrahedron, angles 96 to 117°]. Ge has 4 Se (2 at 2.34 and 2 at 2.41 Å) [GeSe₄ tetrahedron, angles 96 to 114°]. Se1 has 2 Ge at 2.41 Å (84° apart) and 4 Na at 3.71 Å. Se2 has 1 Ge at 2.34 Å, 1 Zn at 2.49 Å (Ge–Se–Zn 80°) and 2 Na at 3.03 Å. The shortest Zn–Ge distance is 3.11 Å, Ge–Ge 3.21 Å and Na–Ge 3.98 Å.", "Formation energy: −0.737 eV per atom, from bcc Na (space group Im-3m), hcp Zn (space group P6_3/mmc), Ge (space group Fd-3m) and trigonal Se (space group P3_121).", "Magnetism: no moments survive from a start with parallel spins.", "Band gap (r²SCAN): 1.72 eV, indirect, from a point near k = (0.23, 0.23, 0) to the zone-boundary point k = (0, 0, 1). The least direct gap is 1.84 eV, at the zone-boundary point k = (0, 0, 1). Here k is in the reciprocal axes of the conventional cell."]}, "run_times": {"this_calculation": ["VASP, r²SCAN single point (22 atoms, 9 k-points, spin-polarised, light settings): 8.6 min on 4 vCPUs (AMD EPYC).", "VASP, r²SCAN single point (22 atoms, 32 k-points): 3.6 min on 16 vCPUs (AMD EPYC).", "The learned potential PET-OMat, finite-difference Hessian to precondition DFT's relaxation (22 atoms): 9 s on 4 vCPUs (AMD EPYC).", "VASP, r²SCAN relaxation (22 atoms, 9 k-points, 3 steps): 5.6 min on 16 vCPUs (Intel Xeon).", "VASP, r²SCAN single point with band energies (22 atoms, 16 k-points, bands at 57 k-points): 11 min on 16 vCPUs (AMD EPYC).", "Together these used 6.1 vCPU-hours."]}}